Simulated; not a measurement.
{"defect": "N in place of O", "place": "8.9 Å from the electrode's outer plane at interface 1, in the amorphous HfO₂", "stack": "amorphous HfO₂ between Pt(111) electrodes", "series": ["N in place of O, in a stack of amorphous HfO₂ between Pt(111) electrodes, by its depth", "Impurities in place of O in the middle of the oxide, in a stack of amorphous HfO₂ between Pt(111) electrodes, by the element", "N in place of O in the middle of the oxide, for amorphous HfO₂ between electrodes, by the electrode"], "model": "The clean cell has 213 atoms and an area of 101 Å², with sides of 10.0 and 10.0 Å. It repeats the electrode and the oxide with no vacuum, so it's a shorted capacitor with two interfaces, whose outer planes of metal are 19.1 Å apart. The electrode is 5 atomic planes of fcc Pt(111). It has r²SCAN's lattice. The oxide has its exact formula, with no further oxygen for the electrode. So thin a glass lies partly in layers along the electrodes. The learned potential PET-MAD melted the oxide and cooled it over 19 ps to its bulk's density, with springs that kept the electrode whole and the layers from mixing. r²SCAN took the lowest of 3 such stacks, tried 28 local disturbances on it (none of the last round lowered it by over 0.06 eV), and relaxed its atoms and period. It is one model, and a real interface has many structures. A barrier comes from a straight line through the oxide's inner potentials, extended towards the metal, though in a glass they can bend. ", "method": "Plane-wave PAW DFT, with waves that fade out about a cutoff of 510 eV and end at 561, a shifted 2×2×1 k-mesh and 0.2 eV of Gaussian smearing, extrapolated to none. The meta-GGA r²SCAN and the screened hybrid HSE06 each relaxed all the atoms, and the meta-GGA LAK is a single point on r²SCAN's structures. Each functional's last run had a search for lower electronic states, and a free spin unless a note says otherwise. A hybrid gives the oxide the widest gap of these, and is the least suited to the metal. The learned potential PET-MAD relaxed 14 starts at this site. r²SCAN relaxed 3 of the resulting forms, and then the lowest with its ions moved as for a higher and a lower charge. HSE06 began from r²SCAN's lowest, from any near rival of another charge, and with those moves if a level lay near the Fermi level. Before r²SCAN's lowest form was chosen, another learned potential relaxed 64 distortions of the best so far, and r²SCAN relaxed 1 of the new forms that it gave. The lattice is the clean stack's. Every formation energy includes r²SCAN's step to a 4×4×1 mesh, which is +0.00 eV. The oxide's band edges are its bulk's in the same functional, lined up by the potential at its inner atoms. A glass's lie in the tails of its bands. The cell is neutral, so any charge on the defect comes from the electrodes, whose Fermi level sets it. Every value is for this cell's 9.9 × 10¹³ defects per cm², with no correction to a lone defect. Inside the oxide that density favours smaller charges, lowers a positive defect's levels and raises a negative one's. No value has vibrations or temperature.", "known_errors": "Against 10 measured barriers for electrons, in stacks with stoichiometric interfaces, HSE06 was 1.34 eV off on average (42% of their size), mostly too low. That failed our check, as it did no better between like cases than predicting no change. Against 8 measured barriers for electrons, in stacks with oxidised interfaces, HSE06 was 0.80 eV off on average (25% of their size), mostly too low. That failed our check, as it did no better between like cases than predicting no change. A defect's shift of the barrier had the measured sign in 9 of 9 cases in HSE06, as a median over sites, though 7 of those medians were under 0.1 eV. No formation energy or size of a shift was checked. Where this model's barriers differ from a real gate's, a defect inside the oxide can take another charge there, and its energy differs by about its charge times that. In r²SCAN, doubling the cell's area (at one k-point) lowered the formation energies of charged defects inside the oxide by 0.07 to 0.21 eV in HfO₂ (four cases, averaging 3.5% of their mean size) and by 0.4 to 0.5 eV in SiO₂ (three, 23%). It moved two in amorphous Al₂O₃ by −0.1 and +0.7 eV, the second of which had rebuilt the small cell's glass, and two at an interface by up to 0.06 eV. A harder search, from other random starts, agreed within 0.02 eV in 22 of 23 sampled cases, and lowered one O vacancy in a glass by 1.4 eV (23%). Both used only PET-MAD. Further starts from another learned potential lowered 5 of 50 cases by over 0.1 eV, by a median of 0.4 eV (19%) and up to 4.8, and the method says whether this case had those. No search annealed, so a lower form can still be missed, above all in a glass.", "notes": ["In HSE06 the bonding also changed over 5 Å from the defect (Pt12–O203, O78–Hf200, Hf85–O94 and O94–Hf151), which is particular to this model, and the bands' shifts include that dipole. Atoms there moved by up to 0.7 Å, so in another cell the energy could differ by half an eV or more.", "With a free spin HSE06 makes a false magnet of this electrode (0.46 μB on its average atom), which its values here include.", "With a free spin LAK makes a false magnet of this electrode (0.43 μB on its average atom), which its values here include.", "In HSE06 the spins of far atoms differ from the clean stack's, which adds noise to that energy."], "conventions": "A formation energy exchanges atoms with N₂ molecules and O₂ molecules. Edges and peaks count from the Fermi level, and the near atoms' places from the defect, with z rising through the oxide from interface 1 to 2. The barrier runs from the Fermi level to the oxide's conduction edge, and HSE06's is for its own relaxed stack. The bands' shift fades towards a far electrode because the two are shorted. A peak is one in the density of Kohn–Sham states on the oxide's atoms near the defect, between −5 and +2.8 eV, and isn't a charge transition level. An orbital of both spins that lay wholly on those atoms would count as two states. The defect's charge state counts from the clean site, and is inferred from the count of electrons, the spin and the electrode's gain of Bader electrons, where those agree. Other charge states are given if they were found within 0.7 eV in r²SCAN, or 0.35 in HSE06. The electrode's gain is a tenth to four fifths of the charge, since the oxide's polarisation offsets part of it, and its outer layer can take part.", "the_site_in_the_clean_stack_in_r²SCAN": [{"atom": "O173", "bonds_angstrom": ["Hf 2.08", "Hf 2.15", "Hf 2.33", "Hf 2.34"], "bader_charge": -1.38}], "formation_energy_eV": {"HSE06": 4.66, "LAK": 4.79, "r²SCAN": 4.63}, "inferred_charge_state": {"HSE06": "−1", "LAK": "−1", "r²SCAN": "−1"}, "electron_barrier_of_the_clean_interface_eV": {"HSE06": 3.08, "LAK": 2.77, "r²SCAN": 2.7}, "agreement_of_the_functionals": {"formation_energy": "the same sign in all, with a spread of 0.16 eV, or 3% of its mean size"}, "relaxed_structure": {"HSE06": {"bonds_angstrom": {"N214": {"Hf164": 2.02, "Hf131": 2.05, "Hf152": 2.06}}, "new_bonds_between_host_atoms_angstrom": {"Pt12–O203": 2.3, "O78–Hf200": 2.46, "Hf85–O94": 2.25, "O122–Hf131": 2.35, "Hf179–O192": 2.6, "O187–Hf190": 2.2, "O202–Hf205": 2.34}, "broken_bonds_angstrom": {"O94–Hf151": 3.3, "O101–Hf200": 3.36, "Hf131–O187": 3.35, "Hf132–O202": 3.23}, "largest_move_of_a_host_atom_angstrom": {"within 5 Å": 0.97, "beyond": 0.73}, "near_atoms_angstrom": {"N214": [0.0, 0.0, 0.0], "Hf164": [-1.47, -1.36, 0.24], "Hf131": [-0.05, 0.77, 1.9], "Hf152": [1.94, 0.11, -0.66], "O170": [1.58, 1.96, 0.66], "O136": [-1.59, -0.55, 2.14], "O84": [1.03, -1.46, -2.12], "O83": [0.26, -2.72, 0.64], "O122": [-1.21, 2.45, 0.73], "Hf179": [-2.26, 1.52, -1.05], "O103": [-1.3, 0.31, -2.6], "O93": [-3.0, -0.09, -0.12], "O187": [2.9, -0.58, 1.03], "O177": [0.92, -0.81, 2.91], "O112": [-1.4, -2.43, -1.52], "O101": [-0.6, 2.59, -1.88], "O202": [1.95, 1.36, -2.27]}}, "r²SCAN": {"bonds_angstrom": {"N214": {"Hf164": 2.06, "Hf131": 2.14, "Hf152": 2.2, "Hf179": 2.25}}, "largest_move_of_a_host_atom_angstrom": {"within 5 Å": 0.13, "beyond": 0.11}}}, "other_minima_without_the_electronic_search": {"r²SCAN": [{"eV_higher": 0.1, "bonded_to": "three Hf"}, {"eV_higher": 1.2, "bonded_to": "four Hf and one O"}]}, "electrons": {"HSE06": {"oxide_edges_nearest_the_defect_in_the_clean_stack_eV": {"valence": -2.37, "conduction": 3.18}, "those_edges_as_the_layer_of_defects_shifts_them_eV": {"valence": -2.35, "conduction": 3.21}, "peaks_that_it_adds_in_that_gap": [{"eV": -1.87, "state": "filled", "states_on_the_near_atoms": 3.5, "mostly_on": ["N214"]}], "bader_electrons_gained_by_the_electrode": -0.43, "bader_charges": {"N214": -1.73, "Hf164": 2.66, "Hf131": 2.66, "Hf152": 2.69}, "their_changes_from_the_clean_stack": {"Hf164": -0.06, "Hf131": -0.08, "Hf152": -0.06}, "spin_on_the_near_atoms_muB": 0.0, "shift_of_the_oxide's_bands_eV_by_distance_from_that_interface": {"4 Å": 0.07, "6 Å": 0.07, "10 Å": 0.03, "13 Å": 0.04, "15 Å": 0.01}}, "LAK": {"oxide_edges_nearest_the_defect_in_the_clean_stack_eV": {"valence": -1.73, "conduction": 2.85}, "those_edges_as_the_layer_of_defects_shifts_them_eV": {"valence": -1.45, "conduction": 3.13}, "peaks_that_it_adds_in_that_gap": [{"eV": -1.04, "state": "filled", "states_on_the_near_atoms": 1.7, "mostly_on": ["N214"]}], "bader_electrons_gained_by_the_electrode": -0.43, "bader_charges": {"N214": -1.8, "Hf164": 2.67, "Hf131": 2.69, "Hf152": 2.72, "Hf179": 2.73}, "their_changes_from_the_clean_stack": {"Hf164": -0.06, "Hf131": -0.05, "Hf152": -0.03, "Hf179": -0.04}, "spin_on_the_near_atoms_muB": 0.0, "shift_of_the_oxide's_bands_eV_by_distance_from_that_interface": {"4 Å": 0.15, "6 Å": 0.26, "10 Å": 0.28, "13 Å": 0.25, "15 Å": 0.15}}, "r²SCAN": {"oxide_edges_nearest_the_defect_in_the_clean_stack_eV": {"valence": -1.66, "conduction": 2.78}, "those_edges_as_the_layer_of_defects_shifts_them_eV": {"valence": -1.39, "conduction": 3.06}, "peaks_that_it_adds_in_that_gap": [{"eV": -0.98, "state": "filled", "states_on_the_near_atoms": 1.8, "mostly_on": ["N214"]}], "bader_electrons_gained_by_the_electrode": -0.4, "bader_charges": {"N214": -1.74, "Hf164": 2.61, "Hf131": 2.64, "Hf152": 2.66, "Hf179": 2.67}, "their_changes_from_the_clean_stack": {"Hf164": -0.06, "Hf131": -0.05, "Hf152": -0.03, "Hf179": -0.04}, "spin_on_the_near_atoms_muB": 0.0, "shift_of_the_oxide's_bands_eV_by_distance_from_that_interface": {"4 Å": 0.15, "6 Å": 0.25, "10 Å": 0.28, "13 Å": 0.24, "15 Å": 0.15}}}, "run_times": ["search of the defect's forms with the learned potential PET-MAD (213 atoms): 299 s on 16 vCPUs (AMD EPYC).", "relaxation with r²SCAN (213 atoms): 173 s on 16 vCPUs (AMD EPYC).", "single point with r²SCAN, 5 runs (213 atoms): 204 to 1,885 s each on 32 vCPUs (AMD EPYC, AMD EPYC 9755).", "relaxation with r²SCAN, 6 runs (213 atoms): 525 to 1,049 s each on 32 vCPUs (AMD EPYC, AMD EPYC 9755, Intel Xeon).", "relaxations with a learned potential, and not DFT (213 atoms): 10 s on one shared H100.", "single point with HSE06 (213 atoms): 437 s on one H200.", "relaxation with HSE06 (213 atoms): 3,103 s on 60 vCPUs (AMD EPYC).", "run in the DFT code that needed a larger machine (213 atoms): 2,957 s on 60 vCPUs (Intel Xeon).", "single point with HSE06, 3 runs (213 atoms): 196 to 216 s each on one H100.", "relaxation with HSE06, 4 runs (213 atoms): 91 to 117 s each on one H100.", "single point with LAK, 3 runs (213 atoms): 1,527 to 2,250 s each on 32 vCPUs (AMD EPYC, AMD EPYC 9755)."]}